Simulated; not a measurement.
{"film": "amorphous In–Ge oxide (In:Ge = 5:1)", "defect": "one H in an oxygen vacancy", "series": "Single H atoms in oxygen vacancies in amorphous In–Ge oxide (In:Ge = 5:1), from site to site", "method": "Plane-wave PAW DFT in our DFT code, at the one k-point (¼, ¼, ¼) and at the film's own fixed lattice. r²SCAN found the structures, with the middle of a smooth cutoff at 330 eV in the searches and then at 540 eV. HSE06, DD-PBE0 and HISS are single points at those structures, at 510 eV. DD-PBE0 has 1/ε∞ = 0.26 of exact exchange, by the film's calculated ε∞, and HISS is a double range-separated hybrid. An even number of electrons was relaxed without spin, and then tested for a lower magnetic state in r²SCAN, but in the hybrids only at saddles with a narrow gap. \"HSE06, relaxed\" is no single point, but has each structure converged again in HSE06. At each charge DFT relaxed starting structures about the site, and for a full shell that stayed there a learned potential proposed more. The lowest form at the site was taken, which needn't be the lowest in the cell. Where hops were searched, it then settled, step by step, into any lower minimum that it reaches with its electrons kept, either over less than 0.2 eV or, if that minimum is no hop away, by a way no higher than its lowest hop. Values are for the settled form unless they say otherwise. Only forms with the H on metal were searched, and a hydroxyl beside trapped electrons may lie lower, as one did by 1.1 eV in r²SCAN in a cell of amorphous SnO₂. Further electrons count as the defect's if a metal within 4.2 Å of the H has a good share of them, so their trap may be a new bond beside it. Some starts at −1 moved metals, an O or the H by 1 to 3 Å to make room for one, and how fast such a form arises is unknown. The learned potential followed up only the first round of those starts, and only where that gave a new or lower form. A formation energy has the Fermi level at the conduction edge, counts O from ½O₂ and H from ½H₂ at rest, and has Kumagai and Oba's correction for a charge's images. A level (q/q′) is the Fermi level at which those charges tie. Levels are counted from the same method's conduction edge in the perfect cell, with its atoms at rest, so a negative one is in the gap and a positive one in the band. That edge is at Γ, from a 2×2×2 mesh. Electrons that spread over more than a quarter of the atoms are the band's, and give no value. Atoms' shares and charges, lengths and harmonic wavenumbers are r²SCAN's. A free energy adds the ideal gas and three modes for each atom that comes or goes, and no other change in the film's vibrations or edges. To see whether the glass itself had relaxed, each full shell's form was undone, with any missing O put back in the best of up to 25 holes. A form one hop away wasn't, and may include such a gain. It's the end of one of the lowest few hops, and others may end lower. A metal counts as bonded to O and to H within 2.65 and 2.45 Å for In and 2.35 and 2.1 Å for Ge. A bond to O is broken or made if it passes that by 0.15 Å on both sides. Coordinates are in Å from the O, the vacant site, the H or the middle of two H.", "film's_making": "The film is modelled by 6 cubic and periodic cells of 155 atoms, with no surface and no hydrogen of their own. They're fully oxidised (In at +3, Ge at +4), so no cation dopes them, and they have no carriers. A learned potential cooled each from a melt, at 30 K/ps from 1,900 to 700 K, at no pressure. Its cations began mixed at random, and cells so small can't show whether they would separate. 1 more of this film's cells was dropped for beginning to crystallise. r²SCAN relaxed the cells to zero pressure, though a cube keeps a shear stress, mostly of 1 to 2 GPa, and aged them: it put a vacancy (neutral, and +2) or a proton at each O, or a hydride beside each metal atom, relaxed, undid that and relaxed again, and kept forms that were over 0.04 eV lower with no O–O or metal–metal bond. A wider search can still find lower ones. A sputtered or ALD film isn't made so, and its structure may differ.", "known_errors": "A random sample of defects was repeated, across some tens of amorphous oxides of In or Sn with various other cations. At the same structures, 34 r²SCAN levels differed in VASP by 0.03 eV, and 70 formation energies by 0.05 (root mean squares; 2 and 4% of the gap). From each method's conduction edge, 136 levels lay on average 0.53 eV higher in r²SCAN than in the RPA with G₀W₀'s edge, and 0.38 higher in HSE06 (20 and 14% of G₀W₀'s gap). DD-PBE0's and HISS's differed from the RPA's by 2 and 4% of it (root mean squares), though their gaps are 19 and 23% wider. None of those was a one-electron level, or that of a hydroxyl's own search. The following tests are of the same methods in amorphous In–Ga–Zn oxides, and not in this film. At 34 sites r²SCAN's search was repeated with twice the effort and another seed. Of their 60 forms, 49 kept their energy within 0.05 eV. Seven came out lower, by up to 0.4 eV (about 30% of r²SCAN's gap), and four higher, by up to 0.75. Forms in five compositions were relaxed again in cells eight times as large, in r²SCAN at the lower cutoff and with no new search. Some bare vacancies then gave their electrons to the band, and fell by 0.4 to 1.5 eV (30% of r²SCAN's gap or more), so the small cell can hold forms that a film wouldn't. They were all three neutral ones whose filled level lay within 0.3 eV of the conduction edge, three of 13 from there to 0.7, and seven of nine at +1 within 0.6, but none of 13 deeper forms. With electrons kept at the defect, 39 levels moved by 0.05 eV (root mean square; 4% of that gap), and 81 formation energies by 0.06, but 20 others, in which more than five atoms move over 0.5 Å, by 0.18 (15%). Those tests were made before starts that rearrange the film were added at −1. With about twice the starts, that form's energy then stayed within 0.05 eV at 11 of 16 sites, fell at two, by up to 0.7 eV (about half of r²SCAN's gap), and rose at three, by up to 0.5. In cells eight times as large, 20 forms with two electrons trapped beside one H were relaxed again too. Five of the nine whose filled level lay over r²SCAN's conduction edge or within 0.3 eV of it gave them to the band, but none of 11 deeper ones. With their electrons kept, their levels moved by 0.05 eV (root mean square; 3% of r²SCAN's gap).", "lab_check": "Nothing that this method gives for defects in this film has been checked against measurements. Against six measured amorphous oxides with Sn or Mg, HSE06's gaps were on average 31% too narrow, and HISS's and DD-PBE0's 12 and 15% off (root mean squares). What follows is of the same method in oxides of In, Ga and Zn alone. We found no measured thermodynamic level or formation energy of this defect in an amorphous film, so those and their trends with composition are unchecked. In crystalline ZnO, r²SCAN makes H on an O site a shallow donor, as is observed. Five of hydrogen's harmonic wavenumbers in crystalline ZnO and In₂O₃ were 5.3% from measured ones in r²SCAN (root mean square, with the stretches' anharmonicity taken out), which just misses our bar of 5%. This defect's two were 8% low and 5% high. HSE06's gap of amorphous InGaZnO₄ is 21% under measured ones, and DD-PBE0's and HISS's are 8 to 9% over.", "cell": {"atoms": "In50 Ge10 O95", "side_Å": 12.62, "film's_density_g/cm³": 6.45}, "site": "cell 1, site 84 (In4), an O that was chosen at random, apart from its cell's others", "that_O_in_the_perfect_film": {"its_metals_(and_how_many_O_each_has)": "In at 2.16 Å (5 O), In at 2.16 Å (5 O), In at 2.20 Å (5 O), In at 2.30 Å (6 O)", "Bader_charge_e": -1.3, "electron's_potential_energy_over_the_mean_at_O_eV": -0.15, "atoms_within_3.5_Å_xyz": "O 0.00 0.00 0.00; In 1.98 0.38 -0.78; In -1.33 -0.20 -1.70; In -0.71 -0.62 1.99; In -0.79 2.15 0.26; O 0.95 2.46 -0.86; O -1.48 -2.18 -0.93; O 2.44 0.92 1.15; In 0.47 -2.83 -0.49; O -2.51 1.28 -0.79; O -1.81 1.35 1.90; O 2.37 -1.79 -0.29; O -0.30 -2.77 1.50; O -0.42 1.10 -3.15; O -2.70 -1.27 1.70"}, "cell's_gap_eV": {"r²SCAN": 1.35, "HSE06": 2.33, "DD-PBE0": 3.12, "HISS": 3.3, "HSE06, relaxed": 2.38}, "calculated_static_permittivity_in_the_correction": 15.0, "charges": [{"charge": "+1", "starting_structures": "28", "hydrogen_is": "H on metal", "hydrogen": [{"nearest_O_Å": 2.623, "its_metals": "In at 1.91 Å (4 O), In at 1.96 Å (5 O)", "Bader_charge_e": -0.49}], "from_the_chosen_site_Å": 0.67, "film's_change": {"furthest_move": "In by 0.66 Å", "move_over_0.5_Å": "1 In", "bonds_made": "2 In–O"}, "atoms_within_3.5_Å_xyz": "H 0.00 0.00 0.00; In -1.49 -0.08 -1.20; In 1.86 0.58 -0.28; O 0.62 2.54 -0.23; O -1.73 -1.99 -0.33; O 2.10 -1.63 0.30; In 0.21 -2.68 0.12; In -1.04 2.29 0.99; O 2.07 1.05 1.73; O -2.59 1.29 -0.11; O -0.68 1.27 -2.64; O 2.33 -0.04 -2.15; O 0.64 -2.46 -1.93; O -0.61 -2.62 2.09; In -1.20 -0.69 3.19", "H's_wavenumbers_cm⁻¹": [1422, 845, 641], "formation_energy_eV": {"r²SCAN": 2.89, "HSE06": 2.84, "DD-PBE0": 3.2, "HISS": 3.52, "HSE06, relaxed": 2.88}, "of_which_the_images'_correction_in_r²SCAN_eV": 0.07, "a_lower_form_one_hop_away": {"hop": "from H on metal to a hydroxyl", "barrier_in_r²SCAN_eV": 0.98, "formation_energy_eV": {"r²SCAN": 2.61, "HSE06": 2.45, "DD-PBE0": 2.82, "HISS": 3.27, "HSE06, relaxed": 2.48}}, "to_add_for_a_free_energy_eV": {"for its O, against 0.2 bar of O₂": {"100 °C": -0.39}, "for its H, against 0.05 bar of H₂": {"100 °C": 0.3, "250 °C": 0.42}, "note": "Those two gases can't be in equilibrium together. In H₂, water sets a far lower potential for O, which wasn't calculated."}}, {"charge": "0", "starting_structures": "6, of which 6 gave electrons to the conduction band", "no_form": "r²SCAN found none here, and the hybrids weren't tried."}, {"charge": "−1", "starting_structures": "79, of which 54 gave electrons to the conduction band, 4 trapped their charge elsewhere in the film and 2 went to another place or bonding", "hydrogen_is": "H on metal", "hydrogen": [{"nearest_O_Å": 2.534, "its_metals": "In at 1.76 Å (5 O)", "Bader_charge_e": -0.44}], "trapped_electrons": {"of_the_highest_filled_level": "In with 4 O has 17% (and gains 0.52 e), In with 4 O has 16% (and gains 0.51 e)", "closest_of_those_metals": "In–In at 2.83 Å, against 3.48 in the perfect film"}, "from_the_chosen_site_Å": 1.25, "film's_change": {"furthest_move": "O by 1.00 Å", "move_over_0.5_Å": "1 O and 1 In", "bonds_broken": "1 In–O and 1 Ge–O", "bonds_made": "1 In–O"}, "atoms_within_3.5_Å_xyz": "H 0.00 0.00 0.00; In -0.86 -0.87 1.26; O 2.35 0.88 -0.34; In -0.95 2.26 -0.74; In 1.45 0.18 -2.13; O -2.19 1.57 0.78; O -0.39 0.35 2.89; O -0.49 -2.91 0.22; O -2.84 -1.23 0.50; In -1.23 -0.19 -2.95; O 2.13 -1.85 -1.55; O 0.71 2.44 -2.04; O 0.52 3.13 0.80; O -2.40 1.18 -1.91; In 0.28 -2.92 -1.74; O -1.66 -2.19 -2.07; In 0.73 2.05 2.71", "H's_wavenumbers_cm⁻¹": [1667, 591, 516], "trapped_electrons'_Kohn–Sham_level_eV": {"r²SCAN": 0.15, "HSE06": -0.34, "DD-PBE0": -1.05, "HISS": -0.82, "HSE06, relaxed": -0.39}, "formation_energy_eV": {"r²SCAN": 4.71, "HSE06": 4.24, "DD-PBE0": 3.92, "HISS": 4.13, "HSE06, relaxed": 4.19}, "of_which_the_images'_correction_in_r²SCAN_eV": 0.1, "to_add_for_a_free_energy_eV": {"for its O, against 0.2 bar of O₂": {"100 °C": -0.39}, "for its H, against 0.05 bar of H₂": {"100 °C": 0.28}, "note": "Those two gases can't be in equilibrium together. In H₂, water sets a far lower potential for O, which wasn't calculated."}}], "level_(+1/−1)_from_the_conduction_edge_eV": {"r²SCAN": 0.91, "HSE06": 0.7, "DD-PBE0": 0.36, "HISS": 0.3, "HSE06, relaxed": 0.66}, "that_level_with_the_lower_forms_one_hop_away_eV": {"r²SCAN": 1.05, "HSE06": 0.9, "DD-PBE0": 0.55, "HISS": 0.43, "HSE06, relaxed": 0.85}, "stable_charge_at_the_conduction_edge,_before_any_hop": {"r²SCAN": "+1", "HSE06": "+1", "DD-PBE0": "+1", "HISS": "+1", "HSE06, relaxed": "+1"}, "those_methods_agree_on_it": true, "formation_energy_of_this_site's_vacancy_with_no_H,_before_any_settling_elsewhere,_by_charge_eV": {"+2": {"r²SCAN": 2.76, "HSE06": 2.93, "DD-PBE0": 3.65, "HISS": 4.18, "HSE06, relaxed": 2.98}, "0": {"r²SCAN": 3.48, "HSE06": 3.21, "DD-PBE0": 3.25, "HISS": 3.67, "HSE06, relaxed": 3.21}}, "energy_of_filling_it_from_H₂,_for_each_H,_with_electrons_at_the_conduction_edge_eV": {"from charge 0 to +1": {"r²SCAN": -0.58, "HSE06": -0.36, "DD-PBE0": -0.05, "HISS": -0.15, "HSE06, relaxed": -0.33}, "from charge +2 to +1": {"r²SCAN": 0.13, "HSE06": -0.09, "DD-PBE0": -0.45, "HISS": -0.66, "HSE06, relaxed": -0.1}}, "notes": ["At charge −1, in r²SCAN, the highest filled level lies over the conduction edge or within 0.3 eV of it, so in a larger cell the band may take its electrons."], "note_on_the_runs": "A run of rough relaxations has up to four, with the time of all and the steps of the longest.", "run_times": ["rough r²SCAN relaxations of a search, in our DFT code, 38 runs (155 atoms): 152 to 1,637 s each on 4 vCPUs (AMD EPYC, Intel Xeon).", "relaxations with a learned potential, and not DFT, 2 runs (155 atoms): 8 s each on one shared H100.", "r²SCAN relaxation and single point, in our DFT code, 4 runs (155 atoms): 208 to 445 s each on 8 vCPUs (AMD EPYC, Intel Xeon).", "single points in HSE06, DD-PBE0, HISS, with the search for lower states, in our DFT code, 3 runs (155 atoms): 37 to 42 s each on one H100.", "HSE06 relaxation and single point, in our DFT code, 3 runs (155 atoms): 21 to 22 s each on one H100.", "r²SCAN force constants by finite differences, in our DFT code, 3 runs (155 atoms): 193 to 436 s each on 8 vCPUs (AMD EPYC, Intel Xeon).", "the molecule O₂ in each method, in our DFT code (2 atoms): 46 s on one H200.", "the molecule H₂ in each method, in our DFT code (2 atoms): 46 s on one H200.", "single points in r²SCAN, HSE06, DD-PBE0, HISS, with the search for lower states, in our DFT code (155 atoms): 102 s on one H100.", "single points in HSE06, with the search for lower states, in our DFT code (155 atoms): 1,485 s on 32 vCPUs (Intel Xeon)."]}